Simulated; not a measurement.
{"formula": "Y2Ir2O7", "space_group": "Fd-3m", "property": "dilute substitutional solute", "of": {"solute": "Co"}, "method": {"name": "r²SCAN supercell, relaxed in a fixed cell and corrected for its strain", "program": "dft", "known_error": "In pure non-magnetic metals, plain r²SCAN missed 22 measured heats of solution by 0.13 eV on average and up to 0.5, 32 changes of volume by 0.6 Å³ and up to 3.8, with transition metals' the worst, and 18 bindings with a vacancy by 0.07 eV and up to 0.2, and all three heats at saturation were 0.3 to 0.7 eV too high; no compound was checked; no magnet was checked in this functional."}, "notes": ["One atom of Co took the place of one of Ir or Y or O in a ferromagnetic supercell of 88 atoms that repeats every 10.2 Å, and the atoms were relaxed in the fixed cell. Each of four unlike sites was calculated.", "An element's sites are numbered in the order in which the structure lists them.", "The values leave out spin–orbit coupling.", "The remaining notes are on the crystal's structure and ground state.", "Without a U, r²SCAN can turn an insulating oxide or halide with moments into a metal.", "The magnetic orders were compared without spin–orbit coupling, which is strong on Ir, and can change which is lowest.", "r²SCAN can give a metal moments that are too large, or that the real one lacks, and can choose the wrong order."], "caution": "The crystal's structure or ground state is in some doubt; see the notes after the results.", "values": {"replaces": "Ir", "heat_of_solution_from_its_element_eV": -1.55, "chemical_potential_of_the_replaced_atom_for_that_heat_from_its_element_eV": -0.79, "heat_of_solution_at_saturation_eV": 0.17, "change_of_volume_Å3_per_solute_atom": -5.8, "solute_moment_μB": 0.1}, "structure": {"origin_choice": 2, "cell": {"a": 10.164}, "sites": [["Y", "16c", 0, 0, 0], ["Ir", "16d", 0.5, 0.5, 0.5], ["O", "8a", 0.125, 0.125, 0.125], ["O", "48f", 0.4128, 0.125, 0.125]], "relaxed_in": "r²SCAN", "starting_structure": "a calculated one from the Materials Project"}, "ground_state": {"method": "r²SCAN", "program": "dft", "energy_above_hull_meV_per_atom": 0, "magnetic_order": "ferromagnetic"}, "notes_on_the_results": {"notes": ["Its heat of solution on Ir is −1.55 eV, counted from ferromagnetic fcc Co (space group Fm-3m, lower in r²SCAN than its usual form), so dissolving it gives off heat. That is for the growth of the host that favours the solute most, with a chemical potential, counted from the element at 0 K, of −0.79 eV for Ir, in equilibrium with O₂ gas at 1000 K and 1 bar and solid Y₂O₃ from the Materials Project. The heat would be −0.67 eV on Y, 4.83 eV on O2 and 6.52 eV on O1, in the growth that favours each. So those differences needn't be site preferences. The Co prefers the site of Ir to that of Y by 1.03 eV where the host is grown poorest in Ir, the site of Ir to that of Y by 0.74 eV where it is poorest in Y, and the site of Ir to that of Y by 0.83 eV where it is poorest in O. At saturation the heat on Ir is 0.17 eV, with chemical potentials, counted from the elements at 0 K, of −1.72 eV for Co and −0.79 eV for Ir, in equilibrium with O₂ gas at 1000 K and 1 bar, solid Y₂O₃ from the Materials Project and solid Co₃O₄ from the Materials Project. The higher the heat at saturation, the less dissolves. r²SCAN puts the magnetic metal Co too low in energy beside many of its compounds, so a heat that is counted from it may be some tenths of an eV too high, above all where the solute loses its moment.", "With the Co on Ir, relaxing moves the nearest atoms: 6 O by 0.06 Å inwards. The Co stays on the site, and as nearest neighbours has 6 O at 1.94 Å. By the cell's stress and the host's bulk modulus, each atom of Co would shrink the crystal by 5.8 Å³, or 48% of a mean atom's volume. For the fixed cell's strain, 0.01 eV has been taken off its energy there. The Co has a moment of 0.13 μB, along the host's. It changes the crystal's net moment by +0.14 μB.", "On Y the Co would change the volume by −5.7 Å³, has a moment of 2.43 μB against the host's, and has 8 O at 2.00 to 2.49 Å. On O2 it would change the volume by +6.4 Å³, ends 0.57 Å off the site, has a moment of 1.93 μB against the host's, and has 5 O at 2.10 to 2.39 Å and 2 Ir at 2.31 Å. On O1 it would change the volume by +7.4 Å³, ends 2.18 Å off the site, has a moment of 2.18 μB along the host's, and has 6 O at 2.03 to 2.31 Å.", "No site between the atoms was calculated. Each cell was relaxed again after the Co had been pushed 0.3 Å off its place, so that no symmetry could hold it. That lowered the cell's energy by 5.11 eV for the lone Co on O1, and the results above are for that form. A lower form may still have been missed. Zero-point motion and the entropy of vibrations are left out.", "The remaining notes are on the crystal's structure and ground state.", "The Ir ions lie on a symmetry axis and, by a rough count from the net moment, may have their d level partly filled, and no run started from a Jahn–Teller distortion that alternates from ion to ion. So r²SCAN could have missed a gap that needs such a distortion, or an order of the orbitals or charges.", "Spin–orbit coupling takes the ground state's density of states at the Fermi level from 0.25 to 0.39 per eV per atom.", "Spin–orbit coupling takes the ground state's largest spin moment from 0.50 to 0.26 μB."]}, "run_times": {"this_property": ["Choice of a supercell: 3 s on 16 vCPUs (AMD EPYC).", "r²SCAN single point (22 atoms, 8×8×8 k-mesh, spin-polarised): 10 s on 16 vCPUs (AMD EPYC).", "r²SCAN single point, 17 runs (spin-polarised): from 13 s (22 atoms, 8×8×8 k-mesh) to 13 min (88 atoms, 128 k-points) on 16 vCPUs (AMD EPYC), summing to 43 min.", "r²SCAN relaxation in a fixed cell, 14 runs (88 atoms, 3×3×3 k-mesh, spin-polarised): from 35 s (4 steps) to 26 min (25 steps) on 16 vCPUs (AMD EPYC), summing to 66 min.", "Together these used 29 vCPU-hours.", "Its runs, timed or not, include those on the perfect crystal, but not any shared ones behind its elements' energies and its competing phases."]}}